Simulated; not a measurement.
{"formula": "Cr4SiSe8", "space_group": "F-43m", "property": "dielectric response", "method": {"name": "r²SCAN finite displacements for the vibrations and the Born charges, by forces and Berry phases, and PBEsol+U (U = 2.8 eV on Cr) perturbation theory for the electronic permittivity, at 0 K, in its magnetic order and averaged over that order's domains", "program": "dft", "known_error": "In our tests on magnetic insulators, nearly all with a U, PBEsol's electronic permittivity on its own structures was typically 17% above the measured one (17 crystals, whose mean errors ran from 5 to 40%), and in CrN, where it stood in as it does here, both permittivities were about 35% above those of one measured film."}, "notes": ["The indices and the reflectance, at normal incidence, hold well below the gap and above the vibrations, and the polarisability is by Clausius and Mossotti's relation.", "Tensors have x along a and y in the plane of a and b, and a Born tensor is that of the atom at its site's listed position, with a row for each direction of the field. An element's sites are numbered in the structure's order.", "The listed frequencies are harmonic, at Γ and transverse, with each degenerate set given once. Stability away from Γ wasn't calculated.", "The static permittivity is for a cell that keeps its shape, so it leaves out any part from a piezoelectric strain.", "The remaining notes are on the crystal's structure and ground state.", "r²SCAN can choose the wrong magnetic order, or give one to a crystal that really has none."], "caution": "Some of these results are doubtful; see the notes after them.", "structure": {"cell": {"a": 10.414}, "sites": [["Cr", "16e", 0.3825, 0.3825, 0.3825], ["Si", "4a", 0, 0, 0], ["Se", "16e", 0.1294, 0.1294, 0.1294], ["Se", "16e", 0.6183, 0.6183, 0.6183]], "relaxed_in": "r²SCAN", "starting_structure": "a calculated one, made by putting other elements into a structure from the Materials Project or the Crystallography Open Database and relaxing it with the learned potential PET-OMat"}, "values": {"static_permittivity": 15.3, "electronic_permittivity": 13.3, "ionic_permittivity": 2.08, "refractive_index": 3.64, "principal_refractive_indices": [3.642, 3.642, 3.642], "birefringence": 0.0, "reflectance_below_the_gap": 0.324, "electronic_polarisability_Å3_per_formula_unit": 54.2, "static_permittivity_tensor": [[15.3, 0, 0], [0, 15.3, 0], [0, 0, 15.3]], "electronic_permittivity_tensor": [[13.3, 0, 0], [0, 13.3, 0], [0, 0, 13.3]], "born_charges_e": [{"site": "Cr", "mean": 1.99, "tensor": [[1.99, 0.44, 0.44], [0.44, 1.99, 0.44], [0.44, 0.44, 1.99]]}, {"site": "Si", "mean": 2.9}, {"site": "Se1", "mean": -1.85, "tensor": [[-1.85, -0.59, -0.59], [-0.59, -1.85, -0.59], [-0.59, -0.59, -1.85]]}, {"site": "Se2", "mean": -0.87, "tensor": [[-0.87, 0.17, 0.17], [0.17, -0.87, 0.17], [0.17, 0.17, -0.87]]}], "infrared_active_frequencies_cm-1": [112, 128, 183, 259, 284, 362], "permittivity_that_each_adds": [0.18, 0.33, 0.0, 0.62, 0.38, 0.56], "other_optical_frequencies_cm-1": [94, 135, 139, 145, 174, 209, 242, 245, 293], "highest_polar_longitudinal_frequency_cm-1": 370}, "ground_state": {"method": "r²SCAN", "program": "dft", "energy_above_hull_meV_per_atom": 40, "magnetic_order": "antiferromagnetic"}, "notes_on_the_results": {"notes": ["Perturbation theory here doesn't take r²SCAN with spin, so the electronic permittivity is PBEsol+U's, on the same structure. HSE06 gave no electronic permittivity. The response to a field didn't converge with the k-points of our usual mesh, and no finer one was run. So PBEsol stood in for HSE06, with a U of 2.8 eV on Cr. In our tests PBEsol+U's value was 8 to 34% above HSE06's in seven magnets, and 81% in one with a narrow gap, so it doesn't compare well with another crystal's in HSE06.", "Of the 2.08 that the ions add to the mean permittivity, 0.62 comes from the vibration at 259 cm⁻¹ (kinetic energy 72% Cr and 27% Se), 0.56 from that at 362 cm⁻¹ (82% Si and 11% Se) and 0.38 from that at 284 cm⁻¹ (70% Cr and 27% Se). The lowest vibration that adds 0.1 or more is at 112 cm⁻¹ (76% Se and 17% Cr), and adds 0.18. The polar vibrations' mean frequency, weighted by what each adds and taken over inverse squares, is 198 cm⁻¹.", "The lowest optical vibration's kinetic energy is 68% Se and 32% Cr, and the highest one's 82% Si and 11% Se.", "With so narrow a gap the electronic permittivity can be far off.", "Whether it has a gap depends on its magnetic state, since it is a metal in at least one other that was tried.", "A comparison in PBEsol, with a U of 2.8 eV on Cr, on the crystal relaxed again, gave no result. In PBEsol+U the least direct gap is only 0.27 eV, under our limit of 0.3 eV, below which the response to a field may not be converged. That relaxation, and any run in PBEsol with phonons or Berry phases, count in this record's times, but not in its values.", "A separate calculation in HSE06, on the structure that is given, and free to go on to a finer k-mesh, gave a mean electronic permittivity of 9.32. HSE06 was usually the nearer to measurement in our tests on magnets, so this record's electronic permittivity and indices may be too high by more than its known error says. But with so narrow a gap HSE06's can be far off too.", "The remaining notes are on the crystal's structure and ground state.", "Without a U, the gap in r²SCAN of a compound with moments on an open d shell can be several times too narrow."]}, "run_times": {"this_property": ["r²SCAN finite-difference Γ-point phonons with their ground state (26 atoms, 64 k-points, spin-polarised): 19 min on 16 vCPUs (Intel Xeon).", "r²SCAN single point with Berry-phase polarisation, 15 runs (26 atoms, 100 k-points, spin-polarised): 21 s to 3.7 min each on 16 vCPUs, summing to 31 min.", "HSE06 single point (26 atoms, 3×3×3 k-mesh, spin-polarised): 89 s on 16 vCPUs (AMD EPYC).", "HSE06 DFPT permittivity and Born charges with their ground state (26 atoms, 3×3×3 k-mesh, spin-polarised): 7.8 h on 32 vCPUs (AMD EPYC).", "PBEsol+U single point, 8 runs (26 atoms, spin-polarised): from 25 s (3×3×3 k-mesh) to 81 s (64 k-points) on 4 vCPUs, summing to 8.7 min.", "PBEsol+U single point (26 atoms, 128 k-points, spin-polarised): 30 s on 16 vCPUs (AMD EPYC).", "PBEsol+U search for the lowest filling of the orbitals (26 atoms, 4 k-points, spin-polarised, light settings): 14 s on 4 vCPUs (AMD EPYC).", "PBEsol+U single point with band energies, 4 runs (26 atoms, spin-polarised): from 12 s (64 k-points, bands at 3 k-points) to 79 s (64 k-points, bands at 43 k-points) on 16 vCPUs, summing to 2.9 min.", "PBEsol+U DFPT permittivity and Born charges with their ground state (26 atoms, 64 k-points, further k-points of its own for the field's response, spin-polarised): 5.0 min on 16 vCPUs (AMD EPYC).", "PBEsol+U relaxation (26 atoms, 36 k-points, spin-polarised, 5 steps): 31 s on 16 vCPUs (AMD EPYC).", "Together these used 266 vCPU-hours."]}}